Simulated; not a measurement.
{"formula": "Sc3ZrIn", "space_group": "C2/m", "property": "orbital make-up of the electronic states", "method": {"name": "r²SCAN, with Löwdin's projections of the states", "program": "our DFT code", "known_error": "In our tests on 61 crystals, our DFT code and VASP agreed within 0.05 eV on a centre and 1 point on a share nine times in ten, but another choice of orbitals often changes a share by 10 to 60% of itself, and typically moves a centre by 0.1 eV, or by 0.3 for an early metal's d and 0.7 for a metal's p."}, "notes": ["Our DFT code projects the states on free atoms' orbitals, made orthogonal by Löwdin's method, and our own script averages over energy, so counts and shares are approximate.", "A shell's centre is the mean energy of the middle 80% of its filled states, over all its element's atoms, and its marks are the means around their 10% and 90% points. Its count includes its share of the bonds, so a formally empty shell has one too.", "Energies are from the Fermi level, and states are counted down to −17 eV. A shell may have gaps between its marks, so its centre is a mean and needn't be a level. Weight in a distant band can pull a mark far out, and the centre too.", "Densities of states are of both spins, and are converged to about 5%, except beside narrow peaks and in dips. Those at the Fermi level are averaged over about 0.1 eV, so beside a steep edge they take in its tail.", "The rest of the states lies in shells that aren't named, such as most elements' outer s, or in no orbital, as between the atoms. Most metals' empty p shells aren't projected on, so their neighbours' counts and shares take in part of that weight.", "The d shell of Sc is wide enough to take in part of the neighbours' states, so its weight in the filled states and at the Fermi level can be too high.", "These states are calculated without spin–orbit coupling, which would split In 5p.", "The remaining notes are on the crystal's structure and ground state.", "r²SCAN can give a metal moments that are too large, or that the real one lacks, and can choose the wrong order."], "caution": "The crystal's structure or ground state is in some doubt; see the notes after the results.", "values": {"filled_shells": {"Sc 3d": {"electrons_per_atom": 1.8, "centre_eV": -1.08, "lower_mark_eV": -2.9, "upper_mark_eV": -0.2}, "Zr 4d": {"electrons_per_atom": 3.2, "centre_eV": -1.09, "lower_mark_eV": -2.2, "upper_mark_eV": -0.3}, "In 5s": {"electrons_per_atom": 1.3, "centre_eV": -5.75, "lower_mark_eV": -7.2, "upper_mark_eV": -2.8}, "In 5p": {"electrons_per_atom": 2.7, "centre_eV": -2.07, "lower_mark_eV": -4.6, "upper_mark_eV": -0.6}}, "states_at_the_fermi_level_per_eV_per_atom": 0.79, "mean_states_per_eV_per_atom_in_ranges_from_the_fermi_level": {"−1.5 to 0 eV": 1.08, "−0.3 to 0 eV": 0.94, "0 to 0.3 eV": 0.72, "0 to 1.5 eV": 1.18}, "shares_at_the_fermi_level_percent": {"Sc 3d": 54, "Zr 4d": 23, "In 5p": 9, "In 5s": 1, "the rest": 14}, "states_at_the_fermi_level_per_eV_per_atom_of_its_element": {"Sc 3d": 0.7, "Zr 4d": 0.91, "In 5s": 0.024, "In 5p": 0.35}}, "structure": {"cell": {"a": 18.767, "b": 3.374, "c": 7.64, "beta": 103.03}, "sites": [["Sc", "4i", -0.0052, 0, 0.2876], ["Sc", "4i", 0.2018, 0, 0.3213], ["Sc", "4i", 0.1872, 0, 0.8699], ["Zr", "4i", 0.4189, 0, 0.9475], ["In", "4i", 0.383, 0, 0.463]], "relaxed_in": "r²SCAN", "starting_structure": "a calculated one from the Alexandria database"}, "ground_state": {"method": "r²SCAN", "program": "our DFT code", "energy_above_hull_meV_per_atom": 75, "magnetic_order": "ferromagnetic", "kind_of_order_is_decided_in_this_method": false}, "notes_on_the_results": {"notes": ["Within 1.5 eV of the Fermi level the density of states, per eV and atom and averaged over about 0.1 eV, is highest (1.54) at +0.85 eV. Within 1.5 eV of the Fermi level it is lowest (0.73) at +0.20 eV.", "The remaining notes are on the crystal's structure and ground state.", "The magnetic order is undecided, since the lowest states are too close to rank with confidence."]}, "run_times": {"this_property": ["Our DFT code, r²SCAN single point with density of states (10 atoms, 605 k-points, 3,600-point k-mesh for the density of states, spin-polarised): 7.6 min on 16 vCPUs (AMD EPYC)."]}}